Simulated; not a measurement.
{"formula": "C8H8O3", "space_group": "Cc", "property": "Bader charges", "method": {"name": "r²SCAN+rVV10, with Bader's analysis of the density", "program": "our DFT code", "known_error": "In our tests on over 100 crystals, our DFT code's and VASP's mean charges of an element differed by 0.01 e in the median, and by about 0.3 e at most, in perchlorates, where our DFT code's match a calculation with all the electrons."}, "notes": ["Sites are numbered by element in the order of the structure's list, and are given only where an element's atoms differ by 0.05 e or more.", "A Bader charge is not an oxidation state: in a salt it's usually smaller, and in an alloy it also counts how the atoms share the space.", "Our own script averages the atoms' charges, and gives any maximum of the density on a bond between two like atoms of a non-metal or metalloid to those atoms.", "The remaining notes are on the crystal's structure and ground state.", "In a crystal of molecules, the gap in r²SCAN+rVV10 was typically 35 to 45% narrower than by G₀W₀ in our tests."], "structure": {"cell": {"a": 16.994, "b": 7.012, "c": 5.984, "beta": 105.63}, "sites": [["C", "4a", 0, 0.1687, 0], ["C", "4a", 0.0142, 0.3292, 0.4357], ["C", "4a", 0.0752, 0.1768, 0.1609], ["C", "4a", 0.0833, 0.2556, 0.3809], ["C", "4a", 0.1635, 0.2503, 0.5499], ["C", "4a", 0.2403, 0.3152, 0.9329], ["C", "4a", 0.431, 0.2602, 0.5571], ["C", "4a", 0.4384, 0.1787, 0.7757], ["H", "4a", 0.0201, 0.3916, 0.6048], ["H", "4a", 0.1289, 0.1205, 0.1193], ["H", "4a", 0.2276, 0.3775, 0.0854], ["H", "4a", 0.2578, 0.1661, 0.965], ["H", "4a", 0.2886, 0.3944, 0.885], ["H", "4a", 0.3139, 0.2296, 0.4549], ["H", "4a", 0.3847, 0.1213, 0.8171], ["H", "4a", 0.4929, 0.3933, 0.3299], ["O", "4a", 0.1645, 0.329, 0.7535], ["O", "4a", 0.2244, 0.1762, 0.5134], ["O", "4a", 0.3593, 0.2723, 0.3944]], "relaxed_in": "r²SCAN+rVV10", "starting_structure": "a measured one from the Crystallography Open Database"}, "values": {"mean_charges_e": {"C": 0.31, "H": 0.15, "O": -1.21}, "charges_of_unlike_sites_e": {"C1": -0.01, "C2": -0.02, "C3": -0.03, "C4": 0.0, "C5": 1.58, "C6": 0.41, "C7": 0.56, "C8": -0.03, "H1": 0.1, "H2": 0.08, "H3": 0.06, "H4": 0.08, "H5": 0.07, "H6": 0.65, "H7": 0.07, "H8": 0.08, "O1": -1.16, "O2": -1.27, "O3": -1.22}, "mean_basin_volumes_Å3": {"C": 9.6, "H": 5.6, "O": 16.3}}, "ground_state": {"method": "r²SCAN+rVV10", "program": "our DFT code", "energy_above_hull_meV_per_atom": 190, "magnetic_order": "none"}, "notes_on_the_results": {"notes": ["The remaining notes are on the crystal's structure and ground state.", "Its volume ends 9% smaller than in the measured structure from which it began. The calculation leaves out thermal and zero-point expansion."]}, "run_times": {"this_property": ["Our DFT code, r²SCAN+rVV10 single point with Bader charges (38 atoms, 120 k-points): 28 s on 16 vCPUs (Intel Xeon)."]}}